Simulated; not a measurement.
{"formula": "Na2Ni2ZrS4", "space_group": "P-1", "property": "electric field gradients and quadrupole couplings", "method": {"name": "r²SCAN", "program": "our DFT code", "known_error": "In our tests on 74 crystals, none a known magnet or with a U, 83 quadrupole couplings lay typically 10% from the measured ones, but small ones can be far off, and in four salts with nearly degenerate d orbitals Fe's Mössbauer splittings were mostly 1.6 to 3 times too large."}, "notes": ["The gradients are for atoms at rest. Vzz is the tensor's principal value of largest size. A coupling is the size of eQVzz/h, for the isotope's tabulated quadrupole moment Q (Stone, IAEA, INDC(NDS)-0833, 2021). A site's number counts its element's sites in the structure's order.", "The gradient at Ni is less sure than the known error says. In our repeats of gradients over 0.3 × 10²¹ V/m² that passed our other checks, our DFT code's and VASP's sizes differed by over a quarter at 17 of 48 sites of Ni and 12 of 44 of Ir, against 4% of all others.", "The gradients are those of the magnetic state, whose order, uneven filling of the orbitals or slight distortion can give a site a gradient or an asymmetry that the structure's symmetry forbids. Where it makes a site's atoms differ, the largest is given. An NQR line leaves out the hyperfine field of that order, which would split it.", "The remaining notes are on the crystal's structure and ground state.", "r²SCAN's large moments can open a gap in a chalcogenide or pnictide of Fe, Co or Ni that is really a metal, as FeSe is, though a real gap may also be over twice as wide.", "r²SCAN can choose the wrong magnetic order, or give one to a crystal that really has none."], "caution": "Some of these results are doubtful; see the notes after them.", "values": {"sites": {"Na": {"Vzz_1e21_V_per_m2": -0.41, "asymmetry": 0.43, "Vzz_axis": "towards a neighbouring Ni", "isotope": "23Na", "quadrupole_coupling_size_MHz": 1.04, "highest_NQR_line_MHz": 0.534}, "Ni": {"Vzz_1e21_V_per_m2": 6.8, "asymmetry": 0.08, "isotope": "61Ni", "quadrupole_coupling_size_MHz": 26.6, "highest_NQR_line_MHz": 13.3}, "Zr": {"Vzz_1e21_V_per_m2": 2.38, "asymmetry": 0.89, "isotope": "91Zr", "quadrupole_coupling_size_MHz": 10.1, "highest_NQR_line_MHz": 2.73}, "S1": {"Vzz_1e21_V_per_m2": -4.88, "asymmetry": 0.71, "isotope": "33S", "quadrupole_coupling_size_MHz": 8.2, "highest_NQR_line_MHz": 4.43}, "S2": {"Vzz_1e21_V_per_m2": 2.87, "asymmetry": 0.51, "isotope": "33S", "quadrupole_coupling_size_MHz": 4.81, "highest_NQR_line_MHz": 2.51}}}, "structure": {"cell": {"a": 3.652, "b": 7.017, "c": 7.047, "alpha": 110.46, "beta": 91.24, "gamma": 104.84}, "sites": [["Na", "2i", 0.1347, 0.267, 0.5572], ["Ni", "2i", 0.3426, 0.6278, 0.0025], ["Zr", "1a", 0, 0, 0], ["S", "2i", 0.1925, 0.4081, 0.2], ["S", "2i", 0.488, 0.9651, 0.2445]], "relaxed_in": "r²SCAN", "starting_structure": "a calculated one from the Alexandria database"}, "ground_state": {"method": "r²SCAN", "program": "our DFT code", "energy_above_hull_meV_per_atom": 69, "magnetic_order": "antiferromagnetic"}, "notes_on_the_results": {"notes": ["Where the asymmetry is near 1, Vzz's sign and axis say little.", "The remaining notes are on the crystal's structure and ground state.", "The crystal's relaxation began in space group C2/m with 9 atoms in the primitive cell, and didn't keep that symmetry.", "Against the structure on which the magnetic orders were first compared, the lowest one's relaxation strains the crystal by up to 1.3% and shifts atoms by up to 0.11 Å."]}, "run_times": {"this_property": ["Our DFT code, r²SCAN single point with electric field gradients (18 atoms, 384 k-points, spin-polarised): 88 s on 16 vCPUs (Intel Xeon)."]}}